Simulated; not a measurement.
{"series": "Selective deposition: Mo(cht)(CO)₃ [tricarbonyl(cycloheptatriene)molybdenum] on each surface", "what_changes": "the surface", "about": "These values are gathered from the members' own records, and the series may have further members that aren't given here. A pair of members is compared in the methods that have both. The methods disagree on it if two put it in opposite orders, each by more than any stated margin, and it's otherwise too close to tell if one is within that margin. Signs are counted likewise. A percentage is null where the mean size is within the margin. Agreement between methods doesn't show that they're right.", "quantities": [{"quantity": "the whole molecule's adsorption energy, in eV", "methods_and_checks": ["Plane-wave PAW DFT on slabs in the DFT code. Learned potentials proposed the structures, r²SCAN+rVV10 converged them, and any other method is a single point on those. Energies have no zero-point terms. The fastest of the searched reactions is taken for each member, by transition-state theory at 250 °C and 10 Pa, so its sort can change along the series. No rate can exceed the gas's collisions with a site. A star marks what is bound to the surface, and an amorphous face is one small patch, whose sites may not be typical. A product can fall back until its by-product leaves, or until a further step uses it up, which is assumed to take a second. An H atom that splits off an arriving molecule on a metal is assumed not to return. This method's transition states missed our check against measurements: r²SCAN+rVV10 put 18 of 19, mostly of small molecules on silicon and metals, lower against the gas than experiments do, and was off by 0.38 eV on average (76% of their mean size, or 3.7 decades in a rate at 250 °C), and rev-vdW-DF2 by 0.30 eV (59%). A second check judged r²SCAN+rVV10's mean errors by pass marks that we fixed beforehand. Its measurements are mostly of small molecules, and its desorptions mostly of weakly bound ones, near 200 K. The 55 free-energy barriers to desorption from metals were 22% off, mostly too high, which passes, but is no better than guessing one value for all (rev-vdW-DF2 was 30% off, mostly too low, and misses). Without Au and Ag r²SCAN+rVV10's error is 32%, which would miss. The 31 on bare oxides and graphite were 18% off, which passes (rev-vdW-DF2 was 29% off, and misses). The 20 prefactors of desorption were 1.5 decades off, mostly too high, which only just passes, but is no better than guessing one value for all. The 16 free-energy barriers to a first reaction on metals were 26% off, mostly too low, which misses (rev-vdW-DF2 was 26% off, mostly too low, and misses). The 14 free-energy barriers to a layer's decomposition on metals were 51% off, mostly too high, which misses, and is no better than guessing one value for all (rev-vdW-DF2 was 50% off, and misses). The worst was four times too high, in a perfect layer that left its fragments no free site, and 3 more layers gave no value. The 10 chances that a precursor reacts at a collision were 4.2 decades off, too high in 8, which misses, and is no better than guessing one value for all (rev-vdW-DF2 was 4.0 decades off, too high in 8, and misses). About half of those references are our estimates from the dose that saturates a face, whereas the calculation is for its best site. The 12 chances that H₂ or CH₄ reacts at a collision with a metal were 1.6 decades off, too high in 12, which passes (rev-vdW-DF2 was 1.0 decades off, too high in 10, and passes). The 43 full layers' densities were 27% off, which misses. On metals the outcome was right for 42 of 43 molecules that react on heating, and 18 of 27 that leave whole, which misses. Another 5 of its slowest cases hadn't ended. No rate was checked for a precursor of Mo, Ru or Hf, on a native oxide, or for any precursor on a layer. These are calculated steps on ideal slabs, and no forecast of whether or where a film grows, even where the methods agree. A rule that we built on such steps called 22 of 50 published cases of selective deposition rightly (44%), where always saying “no selectivity” gets 25."], "members": [{"member": "AlN(0001), with NH₂ on three in four of the top Al atoms and NH₃ on the rest", "note": "The loss of its triene wasn't among the sorts that were searched, and might be faster than any that is given.", "rev-vdW-DF2": -0.6, "optB88-vdW": -0.82, "HSE06-D3(BJ)": -0.74, "ωB97M-V": -0.76}, {"member": "Cu₂O(100) with 5.6 bridging OH per nm² (a model of copper's native oxide)", "note": "The loss of its triene wasn't among the sorts that were searched, and might be faster than any that is given.", "r²SCAN+rVV10": -0.97, "rev-vdW-DF2": -0.77, "optB88-vdW": -0.99}, {"member": "Si(100)-(2×1), with one H on each dimer atom", "note": "The loss of its triene wasn't among the sorts that were searched, and might be faster than any that is given. Our H-terminated Si(100) is taken to keep all its H, but a dimer's loss of H₂ costs only 2.2 eV on average in r²SCAN+rVV10. So a hot face has some bare dimers, whose reactions are left out, and can outweigh those that are given.", "r²SCAN+rVV10": -0.55, "optB88-vdW": -0.71, "HSE06-D3(BJ)": -0.68, "ωB97M-V": -0.66}, {"member": "TiN(111), with a full layer of O in the places of the next N, and H on one O in three", "note": "The loss of its triene wasn't among the sorts that were searched, and might be faster than any that is given. Our oxidised TiN ends in a closed, ordered layer, in which each O is bonded to three Ti, with no terminal OH or open Ti. In r²SCAN+rVV10 at 250 °C, eight inhibitors reacted 3 to 26 decades more slowly on it than on our amorphous TiO₂, so a real, disordered oxide on TiN may be far more reactive.", "r²SCAN+rVV10": -0.99, "rev-vdW-DF2": -0.83, "optB88-vdW": -1.06}, {"member": "a disordered RuO₂ layer on Ru(0001), with 3.8 OH per nm² (a model of ruthenium's native oxide)", "note": "One of its paths starts from a minimum at about -1.9 eV in r²SCAN+rVV10, which lies below the bound molecule but wasn't counted as whole. A molecule that settles there is held more firmly, and may face higher barriers, than is given. The lowest pose, at -1.95 eV in r²SCAN+rVV10, has one of the molecule's own bonds open. It isn't taken as the bound molecule, as a reaction's path opens such a bond on its way. That can be easy, and a molecule that settles in that pose is held more firmly, and may face higher barriers, than is given.", "r²SCAN+rVV10": -1.26, "rev-vdW-DF2": -0.91, "optB88-vdW": -1.18}, {"member": "amorphous Al₂O₃ with 7.2 OH per nm²", "note": "The loss of its triene wasn't among the sorts that were searched, and might be faster than any that is given.", "r²SCAN+rVV10": -1.17, "rev-vdW-DF2": -1.0, "optB88-vdW": -1.27, "HSE06-D3(BJ)": -1.2, "ωB97M-V": -1.18}, {"member": "amorphous SiO₂ with 4.1 OH per nm²", "note": "The loss of its triene wasn't among the sorts that were searched, and might be faster than any that is given.", "r²SCAN+rVV10": -1.15, "rev-vdW-DF2": -1.04, "optB88-vdW": -1.39, "HSE06-D3(BJ)": -1.27, "ωB97M-V": -1.16}, {"member": "amorphous Ta₂O₅ with 4.7 OH per nm²", "note": "The loss of its triene wasn't among the sorts that were searched, and might be faster than any that is given.", "r²SCAN+rVV10": -1.41, "rev-vdW-DF2": -1.22, "optB88-vdW": -1.55, "HSE06-D3(BJ)": -1.62, "ωB97M-V": -1.43}, {"member": "amorphous TiO₂ with 4.1 OH per nm²", "note": "The loss of its triene wasn't among the sorts that were searched, and might be faster than any that is given.", "r²SCAN+rVV10": -1.1, "rev-vdW-DF2": -0.88, "optB88-vdW": -1.19, "HSE06-D3(BJ)": -1.25, "ωB97M-V": -1.1}, {"member": "amorphous WO₃ with 4.1 OH per nm² (a model of tungsten's native oxide)", "note": "D3's coefficients for W switch near these structures, by a step of about 0.13 eV for each such atom, so HSE06-D3(BJ)'s values are less sure. The loss of its triene wasn't among the sorts that were searched, and might be faster than any that is given.", "r²SCAN+rVV10": -0.95, "rev-vdW-DF2": -0.8, "optB88-vdW": -1.05, "HSE06-D3(BJ)": -0.84}, {"member": "bare C54-TiSi₂(001)", "note": "The face has rearranged under the bound molecule, in that 1 of its Si–Si bonds parted. The binding includes that, and no barrier to it was searched for. The bound molecule has a bond far longer than in the gas (Mo–C, by 79%), so it's only loosely called whole. Its binding, and the barriers that count from it, are those of a molecule that has already opened or partly come apart.", "r²SCAN+rVV10": -3.21, "rev-vdW-DF2": -2.98, "optB88-vdW": -2.99}, {"member": "bare Co(0001)", "r²SCAN+rVV10": -2.88, "rev-vdW-DF2": -2.65, "optB88-vdW": -2.45}, {"member": "bare Cu(111)", "note": "The bound molecule has a bond far longer than in the gas (Mo–C, by 56%), so it's only loosely called whole. Its binding, and the barriers that count from it, are those of a molecule that has already opened or partly come apart.", "r²SCAN+rVV10": -1.42, "rev-vdW-DF2": -0.82, "optB88-vdW": -0.86}, {"member": "bare Mo(110)", "note": "The bound molecule has a bond far longer than in the gas (Mo–C, by 48%), so it's only loosely called whole. Its binding, and the barriers that count from it, are those of a molecule that has already opened or partly come apart.", "r²SCAN+rVV10": -5.95, "rev-vdW-DF2": -5.33, "optB88-vdW": -4.95}, {"member": "bare TiN(100)", "note": "The bound molecule has a bond far longer than in the gas (Mo–C, by 92%), so it's only loosely called whole. Its binding, and the barriers that count from it, are those of a molecule that has already opened or partly come apart.", "r²SCAN+rVV10": -2.32, "rev-vdW-DF2": -1.86, "optB88-vdW": -2.1}, {"member": "bare W(110)", "note": "The bound molecule has a bond far longer than in the gas (Mo–C, by 55%), so it's only loosely called whole. Its binding, and the barriers that count from it, are those of a molecule that has already opened or partly come apart.", "r²SCAN+rVV10": -6.57, "rev-vdW-DF2": -5.75, "optB88-vdW": -5.32}, {"member": "bare cubic TaN(100), distorted", "note": "The bound molecule has a bond far longer than in the gas (Mo–C, by 29%), so it's only loosely called whole. Our TaN(100) has only three planes, which may be too few. ", "r²SCAN+rVV10": -3.83, "rev-vdW-DF2": -3.23, "optB88-vdW": -3.39}, {"member": "methylated amorphous SiO₂ (a model of SiOCH), with 2.8 Si–CH₃ and 1.4 OH per nm²", "note": "The loss of its triene wasn't among the sorts that were searched, and might be faster than any that is given.", "r²SCAN+rVV10": -0.82, "optB88-vdW": -1.0, "HSE06-D3(BJ)": -0.9, "ωB97M-V": -0.85}, {"member": "β-Si₃N₄(0001) with 6.0 OH and 6.0 NH per nm²", "note": "D3's coefficients for Mo switch near these structures, by a step of about 0.11 eV for each such atom, so HSE06-D3(BJ)'s values are less sure. The loss of its triene wasn't among the sorts that were searched, and might be faster than any that is given.", "r²SCAN+rVV10": -0.83, "rev-vdW-DF2": -0.66, "optB88-vdW": -0.91, "HSE06-D3(BJ)": -0.83, "ωB97M-V": -0.87}]}, {"quantity": "the energy of the fastest reaction's top, from the reactants, in eV"}, {"quantity": "the fastest reaction's barrier from the bound molecule, in eV"}, {"quantity": "the fastest reaction's effective free-energy barrier G at 250 °C and 10 Pa, in eV, such that its rate for a site is (kT/h) exp(−G/kT)"}]}